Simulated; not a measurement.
{"formula": "Bi4V2O11", "space_group": "P1", "property": "Bader charges", "method": {"name": "r²SCAN, with Bader's analysis of the density", "program": "our DFT code", "known_error": "In our tests on over 100 crystals, our DFT code's and VASP's mean charges of an element differed by 0.01 e in the median, and by about 0.3 e at most, in perchlorates, where our DFT code's match a calculation with all the electrons."}, "notes": ["Sites are numbered by element in the order of the structure's list, and are given only where an element's atoms differ by 0.05 e or more.", "A Bader charge is not an oxidation state: in a salt it's usually smaller, and in an alloy it also counts how the atoms share the space.", "Our own script averages the atoms' charges, and gives any maximum of the density on a bond between two like atoms of a non-metal or metalloid to those atoms.", "The values leave out spin–orbit coupling.", "The remaining notes are on the crystal's structure and ground state.", "With spin–orbit coupling a gap in r²SCAN is usually too narrow, so it needn't be nearer the real one than the gap without."], "caution": "The crystal's structure or ground state is in some doubt; see the notes after the results.", "structure": {"cell": {"a": 5.711, "b": 6.886, "c": 8.475, "alpha": 76.56, "beta": 75.04, "gamma": 69.87}, "sites": [["Bi", "1a", 0, 0, 0], ["Bi", "1a", 0.0736, 0.4235, 0.6472], ["Bi", "1a", 0.579, 0.604, 0.3436], ["Bi", "1a", 0.9062, -0.0051, 0.5398], ["V", "1a", 0.4451, 0.1384, 0.2945], ["V", "1a", 0.5839, 0.8214, 0.9024], ["O", "1a", 0.0208, 0.059, 0.7404], ["O", "1a", 0.1744, 0.0928, 0.2877], ["O", "1a", 0.217, 0.6985, 0.5122], ["O", "1a", 0.3456, 0.7186, 0.011], ["O", "1a", 0.4012, 0.297, 0.4414], ["O", "1a", 0.4439, 0.0746, 0.8564], ["O", "1a", 0.5894, 0.2403, 0.1142], ["O", "1a", 0.659, 0.8958, 0.3561], ["O", "1a", 0.7524, 0.7292, 0.7172], ["O", "1a", 0.7974, 0.7762, 0.0321], ["O", "1a", 0.8289, 0.4218, 0.5027]], "relaxed_in": "r²SCAN", "starting_structure": "a calculated one from the Alexandria database"}, "values": {"mean_charges_e": {"Bi": 1.99, "V": 2.22, "O": -1.13}, "charges_of_unlike_sites_e": {"O1": -1.24, "O2": -1.09, "O3": -1.23, "O4": -1.05, "O5": -1.17, "O6": -0.98, "O7": -1.0, "O8": -1.15, "O9": -1.16, "O10": -1.14, "O11": -1.22}, "mean_basin_volumes_Å3": {"Bi": 21.0, "V": 7.7, "O": 16.9}}, "ground_state": {"method": "r²SCAN", "program": "our DFT code", "energy_above_hull_meV_per_atom": 80, "magnetic_order": "none"}, "notes_on_the_results": {"notes": ["The basins leave out 4% of the cell, where the density is under 0.001 electrons per bohr³.", "The remaining notes are on the crystal's structure and ground state.", "Such an estimate is often off by about 10 meV per atom. The estimate rests on a structure that a learned potential relaxed, and DFT didn't.", "Another structure of this formula, one from the Materials Project in space group P2_1/c, lies 75 meV per atom below the crystal.", "Without spin–orbit coupling, a wide gap in r²SCAN of an oxide of Bi is typically within about 10% of the measured edge of absorption."]}, "run_times": {"this_property": ["Our DFT code, r²SCAN single point with Bader charges (17 atoms, 140 k-points): 38 s on 16 vCPUs (Intel Xeon)."]}}